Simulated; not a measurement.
{"formula": "KH2PO3S", "space_group": "Cm", "property": "electronic permittivity and Born charges", "method": {"name": "HSE06 perturbation theory, with the ions held, on the structure from r²SCAN", "program": "dft", "known_error": "In our tests of HSE06 on 19 crystals without moments, the electronic permittivity was typically 2% from the measured one, and at worst 35% too low, but no tested crystal was molecular or hydrogen-bonded."}, "notes": ["The indices and the reflectance, at normal incidence, hold well below the gap and above the vibrations, and the polarisability is by Clausius and Mossotti's relation. A single permittivity is a mean over directions, and the single index and the reflectance follow from the mean electronic permittivity. The principal indices are listed lowest first, and the birefringence is their spread.", "Tensors have x along a and y in the plane of a and b, and a Born tensor is that of the atom at its site's listed position, with a row for each direction of the field. An element's sites are numbered in the structure's order.", "The structure's stability wasn't tested in HSE06.", "The remaining notes are on the crystal's structure and ground state.", "The gap in r²SCAN is typically 20 to 30% too narrow, by our tests."], "values": {"electronic_permittivity": 2.58, "refractive_index": 1.61, "principal_refractive_indices": [1.567, 1.594, 1.653], "birefringence": 0.087, "reflectance_below_the_gap": 0.054, "electronic_polarisability_Å3_per_formula_unit": 9.43, "electronic_permittivity_tensor": [[2.58, 0, -0.14], [0, 2.54, 0], [-0.14, 0, 2.61]], "born_charges_e": [{"site": "K", "mean": 1.22, "tensor": [[1.19, 0, 0.07], [0, 1.19, 0], [0.07, 0, 1.29]]}, {"site": "H", "mean": 0.89, "tensor": [[0.9, -0.85, -0.35], [-0.75, 1.35, 0.42], [-0.14, 0.18, 0.41]]}, {"site": "P", "mean": 3.13, "tensor": [[3.28, 0, -0.25], [0, 2.67, 0], [-0.56, 0, 3.42]]}, {"site": "O1", "mean": -1.84, "tensor": [[-2.65, 0, 0.4], [0, -1.73, 0], [0.34, 0, -1.13]]}, {"site": "O2", "mean": -1.59, "tensor": [[-1.28, 0.64, 0.07], [0.57, -1.99, 0.37], [0.03, 0.39, -1.51]]}, {"site": "S", "mean": -1.1, "tensor": [[-1.07, 0, 0.32], [0, -0.86, 0], [0.36, 0, -1.37]]}]}, "structure": {"cell": {"a": 6.51, "b": 6.311, "c": 5.925, "beta": 109.51}, "sites": [["K", "2a", 0, 0, 0], ["H", "4b", 0.1734, 0.1906, 0.5808], ["P", "2a", 0.5003, 0, 0.5001], ["O", "2a", 0.2612, 0, 0.4854], ["O", "4b", 0.1133, 0.305, 0.6627], ["S", "2a", 0.5461, 0, 0.1871]], "relaxed_in": "r²SCAN", "starting_structure": "a measured one from the Crystallography Open Database"}, "ground_state": {"method": "r²SCAN", "program": "dft", "energy_above_hull_meV_per_atom": 0, "magnetic_order": "none"}, "run_times": {"this_property": ["HSE06 single point (8 atoms, 24 k-points): 6 s on 16 vCPUs (AMD EPYC).", "HSE06 DFPT permittivity and Born charges with their ground state (8 atoms, 24 k-points, further k-points of its own for the field's response): 24 s on 16 vCPUs (AMD EPYC).", "Together these used 8.0 vCPU-minutes."]}}